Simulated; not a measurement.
{"formula": "SrPF", "space_group": "Cmcm", "property": "optical response and colour of a metal", "method": {"name": "r²SCAN", "program": "dft", "known_error": "In our tests on 21 metals, its reflectance near 633 nm missed the measured one by 4 percentage points in the median, but by 19 to 28 in copper, TiN and AuAl₂, and in an earlier test by 38 in VN."}, "notes": ["The spectrum is that of independent particles, without local fields or spin–orbit coupling. The free electrons' damping isn't calculated, but taken as 0.1 eV. The transitions between bands are smeared by 0.1 eV, and their lifetimes, which would smooth peaks and dips, are left out.", "The lowest plasmon is taken as the first energy at which ε₁ rises through zero with an ε₂ under 2, or under 5 if that zero is sharp. The strongest peak of energy loss can lie far higher."], "values": {"unscreened_plasma_energy_of_free_electrons_eV": 3.74, "least_unscreened_plasma_energy_over_polarisations_eV": 0.13, "polarisation_of_plasmon_and_onset": "along c", "lowest_plasmon_eV": 2.6, "interband_onset_eV": null, "width_of_clear_window_above_plasmon_eV": 0.49, "reflectance_percent": {"450 nm": 9, "550 nm": 36, "633 nm": 37, "650 nm": 37}, "permittivity_at_633_nm": {"ε1": 0.02, "ε2": 0.42}, "dip_in_reflectance": {"wavelength_nm": 450, "reflectance_percent": 9}, "interband_ε2": {"0.5 eV": 36, "0.75 eV": 6.4, "1 eV": 2.2, "1.25 eV": 1.0, "1.5 eV": 0.55, "2 eV": 0.22, "3 eV": 0.22, "5 eV": 4.4}, "colour_CIELAB": {"L*": 65, "a*": -10, "b*": 40, "C*": 41}, "sunlight_absorbed_by_an_opaque_piece_percent": 61, "daylight_through_a_10_nm_film_percent": 83, "width_of_hyperbolic_range_eV": 2.24, "absorption_of_a_small_sphere_in_water_um2_per_um3": {"400 to 700 nm": 17, "700 to 1350 nm": 7.3}, "mean_interband_ε2_from_800_to_2500_nm": 5.6}, "structure": {"cell": {"a": 4.173, "b": 13.932, "c": 3.961}, "sites": [["Sr", "4c", 0, 0.1488, 0.25], ["P", "4c", 0, 0.4606, 0.25], ["F", "4c", 0, 0.7445, 0.25]], "relaxed_in": "r²SCAN", "starting_structure": "a calculated one from the Alexandria database"}, "ground_state": {"method": "r²SCAN", "program": "dft", "energy_above_hull_meV_per_atom": 26, "magnetic_order": "none"}, "notes_on_the_results": {"notes": ["A reflectance is a flat surface's at normal incidence, and the colour is that of its mirror reflection in daylight. They and ε are means over polarisations. The film is free-standing, and the sunlight is AM1.5G. The sphere is far smaller than the wavelength, and a value for a range is a mean over photon energy. The dip is the lowest clear local minimum from 390 to 750 nm, and its place is only rough.", "The crystal is so anisotropic that the film is calculated from the whole tensor of ε, and not from its mean. The film's value is the daylight that passes through flat grains which are much wider than the wavelength, averaged over all their orientations, for unpolarised light that falls face on. A single crystal 10 nm thick would pass 64 to 95%, depending on its orientation. A film whose grains are far smaller than its thickness would pass 78%, by Bruggeman's effective medium. We haven't tested either model of the grains against a measured film, and grains of a size between them can give a value outside both.", "The free electrons' plasma energy is 3.74 eV (2.6 along a, 0.1 along b and 6.0 along c). The plasmon is given for light polarised along c, where the crystal conducts best. With the transitions between bands, the lowest plasmon lies at 2.60 eV, where that polarisation's ε₁ rises through zero and ε₂, with the free electrons' part, is 0.48. By axis, the lowest plasmons are: 1.35 eV along a, none under 8 eV along b and 2.60 eV along c.", "Up to 8 eV, the mean ε₂ of the transitions between bands has local peaks of 47 at 0.4 eV and 5.9 at 6.8 eV. For light polarised along c, the ε₂ of the transitions between bands is already over 1 at 0.3 eV, the lowest energy that is looked at, so no onset is given. But it falls under 1 higher up. Counting only energies below 5 eV, it stays there longest from 1.61 eV, and that stretch ends at 3.09 eV. It stays under 1 from the plasmon up to 3.09 eV, which is a clear window of 0.49 eV.", "At 633 nm, by axis, ε is 2.4 + 0.18i along a, 4.9 + 0.12i along b and −7.2 + 0.96i along c. Depending on the polarisation, it reflects 5% along a, 14% along b and 92% along c, a contrast of 87 points.", "Between 0.5 and 5 eV, a small sphere of it in water absorbs with its most prominent peak at 2.25 eV, where its cross-section for each volume is 131 μm² per μm³ and ε is −3.5 + 0.61i for the polarisation that absorbs most. The sphere's plasmon needs ε₁ near −3.5 and a small ε₂.", "From 0.3 eV, the lowest energy that is looked at, to 2.54 eV the crystal is hyperbolic: ε₁ is negative for one polarisation and positive for another, and in both larger in size than ε₂. The loss matters least at 1.80 eV, where ε is 2.0 + 0.22i along a, 4.8 + 0.13i along b and −9.9 + 1.3i along c. Its upper end is set by the negative ε₁, and just beyond it ε is −0.45 + 0.46i along c."]}, "run_times": {"this_property": ["r²SCAN single point with independent-particle optics (6 atoms, 512 k-points, 256-point k-mesh for the optics, 67 bands, k·p interpolation between the k-points): 58 s on 4 vCPUs (AMD EPYC)."]}}